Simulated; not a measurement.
{"formula": "EuIrGe3", "space_group": "I4mm", "property": "relaxed structure and ground state", "method": {"name": "rVV10", "program": "VASP 6.6.1", "in_general": "The crystal is relaxed with density functional theory in VASP, a plane-wave PAW code, using rVV10, a nonlocal van der Waals functional, with spin. DFT starts from a learned potential's guess (PET-MAD or PET-OMat) where that lies near the starting structure, and from the starting structure too where the guess goes far. A few collinear magnetic orders are tried wherever a moment survives, and the relaxation keeps the starting symmetry unless such an order lowers it. All this is at 0 K, for perfectly ordered crystals, without zero-point energy, spin–orbit coupling or a Hubbard U. VASP gives the energies, forces and stresses, and our own optimiser moves the atoms and the cell, with the stress corrected for the finite cutoff."}, "notes": ["Eu's 4f electrons are in the valence. Functionals often place such levels poorly, and we haven't tested rVV10 on them."], "values": {"volume_Å3_per_atom": 20.75, "density_g_per_cm3": 9.0, "formation_energy_eV_per_atom": -0.561, "band_gap_eV": 0.0, "magnetic_order": "antiferromagnetic", "net_spin_moment_μB_per_formula_unit": 0.0, "largest_atomic_spin_moment_μB": 6.7}, "structure": {"cell": {"a": 4.51, "c": 10.201}, "sites": [["Eu", "2a", 0, 0, 0], ["Ir", "2a", 0, 0, 0.3471], ["Ge", "2a", 0, 0, 0.5839], ["Ge", "4b", 0, 0.5, 0.242]], "relaxed_in": "rVV10", "starting_structure": "a calculated one from the Materials Project", "before_relaxation": {"space_group": "I4mm", "cell": {"a": 4.472, "c": 10.135}, "sites": [["Eu", "2a", 0, 0, 0], ["Ir", "2a", 0, 0, 0.3474], ["Ge", "2a", 0, 0, 0.584], ["Ge", "4b", 0, 0.5, 0.2447]]}}, "notes_on_the_results": {"notes": ["Relaxed EuIrGe₃: space group I4mm, 5 atoms in the primitive cell, 20.75 Å³ per atom, 9.00 g/cm³", "Neighbours: Eu has 12 Ge (4 at 3.30, 4 at 3.34 and 4 at 3.47 Å) and 5 Ir (1 at 3.54 and 4 at 3.55 Å). Ir has 5 Ge (1 at 2.42 and 4 at 2.50 Å) and 5 Eu (1 at 3.54 and 4 at 3.55 Å). Ge1 has 1 Ir at 2.42 Å, 4 Ge at 2.77 Å and 4 Eu at 3.30 Å. Ge2 has 2 Ir at 2.50 Å (129° apart), 2 Ge at 2.77 Å and 4 Eu (2 at 3.34 and 2 at 3.47 Å) [4 more Ge at 3.19 Å].", "Formation energy: −0.561 eV per atom, from bcc Eu (space group Im-3m, antiferromagnetic in rVV10), fcc Ir (space group Fm-3m) and Ge (space group Fd-3m).", "Magnetism: antiferromagnetic, with no net moment. Spins are opposed in half of the Eu–Eu pairs at 4.51 Å and in half at 6.02 Å. The spins form alternating (101) layers, 4.1 Å apart. The moments within atomic spheres, whose radii are about 0.4 of each atom's shortest bond and so grow with it, are Eu ±6.70 μB.", "This is the lowest state found from four collinear starts. On the structure relaxed from parallel spins, rougher runs with fewer k-points give the states these energies in meV per Eu, by the share of Eu–Eu pairs that are opposed: this order (half at 4.50 Å and half at 6.02 Å), −8.2; none at 4.50 Å and all at 6.02 Å, −3.7; all at 4.50 Å and half at 6.02 Å, −2.7; parallel, 0. With each relaxed and with the full k-points, this state lies 7.0 meV per Eu below parallel spins.", "Band gap (rVV10): none, so it is a metal. The density of states at the Fermi level, averaged over about 0.1 eV, is 0.57 per eV per atom."]}, "run_times": {"this_calculation": ["VASP, rVV10 single point, 8 runs (spin-polarised): from 46 s (5 atoms, 75 k-points, light settings) to 12 min (10 atoms, 256 k-points) on 16 vCPUs, summing to 27 min.", "The learned potential PET-OMat, finite-difference Hessian to precondition DFT's relaxation, 3 runs: from 7 s to 9 s (both of those: 5 atoms) on 4 vCPUs (AMD EPYC), summing to 23 s.", "VASP, rVV10 relaxation, 3 runs (spin-polarised): from 4.9 min (5 atoms, 200 k-points, 3 steps) to 32 min (10 atoms, 256 k-points, 5 steps) on 16 vCPUs (AMD EPYC), summing to 45 min.", "VASP, rVV10 single point with band energies (10 atoms, 256 k-points, bands at 178 k-points, spin-polarised): 23 min on 16 vCPUs (AMD EPYC).", "Together these used 25 vCPU-hours."]}}